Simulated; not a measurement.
{"formula": "Ba2YInSe5", "space_group": "Cmc2_1", "property": "surface energy and band edges", "of": {"face": "(1 0 0)", "termination": "half a plane of Ba2YInSe5, with Ba2YInSe5 at 2.14 Å beneath it as cut"}, "method": {"name": "r²SCAN+rVV10 on a slab, with HSE06 for the band edges that are marked so", "program": "dft", "known_error": "In our tests on ten faces, ionisation energies were on average 0.4 eV off in HSE06 and 0.8 in r²SCAN, and up to 1.1 and 1.7 too low (MgO), and seven faces' affinities 0.3 and 0.4 eV off on average, and up to 0.9 and 1.2; the surface energy is untested."}, "notes": ["The band edges are the crystal's own, and leave out the face's states in the gap.", "The cut leaves half of one plane on each side, and a face that ends in a whole plane can have very different values.", "The cut breaks 9.6 Ba–Se (3.26 to 3.54 Å), 3.2 Y–Se (2.84 to 2.95 Å) and 1.6 In–Se (2.62 Å) bonds per nm², for the two new faces together.", "The slab is bare and stoichiometric. A learned potential (PET-OMat) chose its cut and starting positions, from which r²SCAN+rVV10 relaxed it, with its middle held. A reconstruction may have been missed.", "The remaining notes are on the crystal's structure and ground state.", "The gap in r²SCAN+rVV10 is typically 20 to 30% too narrow, by our tests."], "values": {"surface_energy_J_per_m2": 0.84, "ionisation_energy_eV": 5.03, "electron_affinity_eV": 3.45, "ionisation_energy_hse06_eV": 5.29, "electron_affinity_hse06_eV": 3.25, "gap_at_face_eV": 1.31, "filled_surface_states_above_valence_top_eV": 0.27, "tensile_surface_stress_averaged_over_directions_N_per_m": 0.3, "outer_atoms_move_out_from_slab_middle_A": {"In": -0.29, "Se": {"least": -0.12, "greatest": 0.27}, "Y": -0.53, "Ba": -0.13}}, "structure": {"cell": {"a": 4.27, "b": 18.811, "c": 13.322}, "sites": [["Ba", "4a", 0, 0.1172, 0], ["Ba", "4a", 0, 0.1325, 0.3679], ["Y", "4a", 0, 0.2107, 0.6639], ["In", "4a", 0, 0.4482, 0.2449], ["Se", "4a", 0, 0.05, 0.6314], ["Se", "4a", 0, 0.291, 0.0238], ["Se", "4a", 0, 0.3129, 0.3127], ["Se", "4a", 0, 0.3568, 0.6813], ["Se", "4a", 0, 0.4948, 0.9163]], "relaxed_in": "r²SCAN+rVV10", "starting_structure": "a measured one from the Crystallography Open Database", "slab": {"atoms": 144, "thickness_A": 17.1, "surface_cell": {"a": 13.32, "b": 18.81, "gamma": 90.0}}}, "ground_state": {"method": "r²SCAN+rVV10", "program": "dft", "energy_above_hull_meV_per_atom": 0, "magnetic_order": "none"}, "notes_on_the_results": {"notes": ["Another cut of this face gives 0.89 J/m²."]}, "run_times": {"this_property": ["The learned potential PET-OMat, first guess at the structure, which DFT may not use (18 atoms): 11 s on 4 vCPUs (AMD EPYC).", "The learned potential PET-OMat, screening and relaxations of candidate slabs, 4 runs (at most 128 atoms): from 49 s (1 face) to 4.5 min (14 faces) on 16 vCPUs, summing to 8.3 min.", "r²SCAN+rVV10 relaxation in a fixed cell (36 atoms, 8 k-points, cell with vacuum, 8 steps): 2.4 min on 4 vCPUs (AMD EPYC).", "r²SCAN+rVV10 relaxation in a fixed cell, 5 runs (cell with vacuum): from 77 s (90 atoms, 2 k-points, 6 steps) to 5.6 min (144 atoms, 2 k-points, 7 steps) on 16 vCPUs, summing to 15 min.", "r²SCAN+rVV10 single point, 6 runs: from 46 s (18 atoms, 30 k-points) to 84 s (36 atoms, 10 k-points, cell with vacuum) on 4 vCPUs (Intel Xeon), summing to 6.3 min.", "r²SCAN+rVV10 single point, 13 runs: from 19 s (90 atoms, 1 k-point, cell with vacuum) to 4.5 min (90 atoms, 4 k-points, cell with vacuum) on 16 vCPUs, summing to 25 min.", "r²SCAN+rVV10 single point with band energies, 3 runs (cell with vacuum): from 96 s (54 atoms, 10 k-points, bands at 21 k-points) to 23 min (144 atoms, 4 k-points, bands at 9 k-points) on 16 vCPUs, summing to 31 min.", "r²SCAN+rVV10 single point with band energies, 2 runs (18 atoms, 20 k-points, bands at 1 k-point): 28 to 30 s each on 4 vCPUs (Intel Xeon).", "HSE06 single point (18 atoms, 20 k-points): 30 s on 32 vCPUs (Intel Xeon).", "HSE06 single point, 3 runs (cell with vacuum): from 2.5 min to 4.0 min (both of those: 90 atoms, 1 k-point) on 16 vCPUs, summing to 9.6 min.", "Together these used 25 vCPU-hours.", "These runs were for 5 cuts of its faces together."]}}